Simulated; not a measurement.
{"formula": "Y3Pt8Au", "space_group": "R3m", "property": "optical response and colour of a metal", "method": {"name": "r²SCAN", "program": "dft", "known_error": "In our tests on 21 metals, its reflectance near 633 nm missed the measured one by 4 percentage points in the median, but by 19 to 28 in copper, TiN and AuAl₂, and in an earlier test by 38 in VN."}, "notes": ["The spectrum is that of independent particles, without local fields or spin–orbit coupling. The free electrons' damping isn't calculated, but taken as 0.1 eV. The transitions between bands are smeared by 0.1 eV, and their lifetimes, which would smooth peaks and dips, are left out.", "A reflectance is a flat surface's at normal incidence, and the colour is that of its mirror reflection in daylight. They and ε are means over polarisations. The film is free-standing and has that mean ε, and the sunlight is AM1.5G. The sphere is far smaller than the wavelength, and a value for a range is a mean over photon energy. The dip is the lowest clear local minimum from 390 to 750 nm, and its place is only rough.", "The lowest plasmon is taken as the first energy at which ε₁ rises through zero with an ε₂ under 2, or under 5 if that zero is sharp."], "values": {"unscreened_plasma_energy_of_free_electrons_eV": 3.96, "polarisation_of_plasmon_and_onset": "none, as they are those of the mean ε", "lowest_plasmon_eV": null, "interband_onset_eV": null, "reflectance_percent": {"450 nm": 58, "550 nm": 58, "633 nm": 53, "650 nm": 52}, "permittivity_at_633_nm": {"ε1": 6.1, "ε2": 23}, "dip_in_reflectance": {"wavelength_nm": 660, "reflectance_percent": 52}, "interband_ε2": {"0.5 eV": 62, "0.75 eV": 44, "1 eV": 39, "1.25 eV": 30, "1.5 eV": 22, "2 eV": 24, "3 eV": 15, "5 eV": 6.7}, "colour_CIELAB": {"L*": 80, "a*": -4, "b*": -1, "C*": 4}, "sunlight_absorbed_by_an_opaque_piece_percent": 41, "daylight_through_a_10_nm_film_percent": 17, "width_of_hyperbolic_range_eV": 0.0, "absorption_of_a_small_sphere_in_water_um2_per_um3": {"400 to 700 nm": 13, "700 to 1350 nm": 5.3}, "mean_interband_ε2_from_800_to_2500_nm": 38}, "structure": {"cell": {"a": 5.365, "c": 26.41}, "sites": [["Y", "3a", 0, 0, 0], ["Y", "3a", 0, 0, 0.1308], ["Y", "3a", 0, 0, 0.5204], ["Pt", "3a", 0, 0, 0.3207], ["Pt", "3a", 0, 0, 0.8207], ["Pt", "9b", 0.1664, 0.8336, 0.4053], ["Pt", "9b", 0.1685, 0.8315, 0.9029], ["Au", "3a", 0, 0, 0.6382]], "relaxed_in": "r²SCAN", "starting_structure": "a calculated one from the Alexandria database"}, "ground_state": {"method": "r²SCAN", "program": "dft", "energy_above_hull_meV_per_atom": 15, "magnetic_order": "none"}, "notes_on_the_results": {"notes": ["The free electrons' plasma energy is 3.96 eV (3.9 across c and 4.0 along c). The mean ε₁ first rises through zero at 1.49 eV, but with an ε₂ of 22 that is too damped to count as a plasmon. The mean ε has no plasmon up to 24 eV.", "Up to 8 eV, the mean ε₂ of the transitions between bands has a local peak of 27 at 2.2 eV. It is already over 1 at 0.3 eV, the lowest energy that is looked at, so no onset is given.", "The absorption of a small sphere of it in water has no strong, clear peak between 0.5 and 5 eV, but rises to 72 μm² per μm³ by 5 eV. The sphere's plasmon needs ε₁ near −3.5 and a small ε₂.", "From 1.46 eV to 1.70 eV, ε₁ is negative for one polarisation and positive for another, and that is the widest of several such stretches. But to count as hyperbolic it has to be larger in size than ε₂ in both, and no such range is 0.05 eV wide. Within that stretch it comes nearest at 1.51 eV, where ε is 1.5 + 22i across c and −1.4 + 22i along c."]}, "run_times": {"this_property": ["r²SCAN single point with independent-particle optics (12 atoms, 256 k-points, 219 bands, k·p interpolation between the k-points): 3.5 min on 4 vCPUs (Intel Xeon)."]}}